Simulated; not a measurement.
{"fragment": "Ta(N(CH3)2)4(NH2)", "formula": "TaC8H26N5", "face": "ε-TaN(10-11)", "about": "Part of a network of reactions for the thermal atomic layer deposition of TaN on itself. The slab was cut from the crystal at rev-vdW-DF2's lattice (a = 5.210, c = 2.913 Å), and is 9.2 Å thick, with its lowest 58% of atoms held and N outermost. In rev-vdW-DF2 it had the lowest surface energy of 12 endings with the film's own formula, of 4 low-index faces that aren't polar, each in its smallest cell. In rev-vdW-DF2's tests of this slab with Cl, CO and an adatom, a finer k-mesh than the energies' moved an energy of adsorption by up to 0.02 eV (0.7%), a wider cell (where the site was the same) by 0.006 eV (0.3%), and more held layers by 0.03 eV (1.1%), where the percentages are of those energies' mean size. Vibrations are taken on a rigid slab, so by the reduced mass the stretch of a bond to one of its N, other than H's, can be a quarter or more too low. The film is taken to be this form of the crystal, though it may grow in another, or be amorphous.", "method": "Plane-wave PAW DFT. rev-vdW-DF2 made the structures and vibrations, from starts that learned potentials proposed, and r²SCAN+rVV10, optB88-vdW and RPBE are single points on those structures. optB88-vdW is close kin to rev-vdW-DF2, so their agreement shows little, and RPBE has no dispersion, so it binds large fragments too weakly. A star marks what is adsorbed. Each fragment is alone in its cell on a clean face, where a film that grows is crowded and rough. Energies are electronic, with no zero-point energy unless they say so. The slab is Ta84N84, with its lowest 98 atoms held, in a cell of 1.96 nm² by 27.5 Å, with a dipole correction. Its k-mesh is 2×2 shifted for structures and 2×2 shifted for energies, which are extrapolated from a Gaussian smearing of 0.2 eV. Each energy had a search for lower electronic states. rev-vdW-DF2's also tested for a magnet, and the other methods have spin only where it found one. Free molecules and solids were relaxed in rev-vdW-DF2 too, in cells and meshes of their own, and each method has one cutoff for them and the slab. Atoms count as bonded within 1.22 times the sum of their covalent radii plus 0.1 Å, and hollows of different stacking aren't told apart. Wavenumbers are with the slab held still, so by the reduced mass the stretch of a bond to one of its atoms is too low, by up to about half where that atom is much the lighter.", "search": "The learned potential PET-MAD relaxed 112 starts, which were made by docking it at random sites. It then tried 96 changes to the lowest. Another learned potential relaxed 144 more starts. DFT relaxed 4 of the proposed structures.", "known_errors": ["Against 9 binding energies of H, O and small molecules on Ru, Rh and Ir, derived from measurements, the mean absolute error was 0.33 eV (29% of the mean size) in rev-vdW-DF2, 0.49 (43%) in r²SCAN+rVV10, 0.33 (29%) in optB88-vdW and 0.29 (25%) in RPBE. In rev-vdW-DF2, all of them were too strong. RPBE's error is mostly that of NH₃ and two alkanes, which it binds too weakly or not at all. In rev-vdW-DF2, 7 differences between them of over 0.2 eV (0.61 on average) were 25% off, and 100% had the right sign. So rev-vdW-DF2 missed our pass mark (0.2 eV and 25%, with differences under 50% off and 85% right in sign). Trends between faces are barely tested. No measured case had a halogen, a precursor or a large ligand, or was on Mo or a compound.", "In all 26 whole reactions that were checked against tabulated enthalpies (of metal halides, carbonyls and RuO₄), all four methods put the way from the gaseous precursor to the film too far uphill, by a mean 1.6 to 1.9 eV a molecule (47% to 57% of the mean size). Their spread doesn't show this error, and how it's shared among the steps is unknown.", "A random 75 early fragments were searched again, about three times as hard and from another seed. In rev-vdW-DF2 that found a state over 0.1 eV lower (3% of a mean formation energy) in 6 of them, by at most 0.8 eV. The larger ones among them had had about 50 to 65 starts on PET-MAD, where later ones have 112."], "first_starts_that_became_something_else_on_PET-MAD": {"Ta(N(CH3)2)3(NH2)* + N(CH3)2*": 24, "Ta(N(CH3)2)4* + NH2*": 9, "Ta(N(CH3)2)2(NH2)* + 2 N(CH3)2*": 4}, "formation_energy_eV": {"reaction": "Ta(solid) + 8 CH4(g) + 5 NH3(g) → Ta(N(CH3)2)4(NH2)* + 10.5 H2(g)", "rev-vdW-DF2": 2.66, "r²SCAN+rVV10": 3.02, "optB88-vdW": 2.1, "RPBE": 8.16, "range": "6.06 eV, 152% of their mean size (0.92 eV without RPBE)", "signs": "agree"}, "in_rev-vdW-DF2": {"bonded": "Ta to 1 N and 2 Ta; N to 1 Ta (×2); N to 2 Ta", "bonds_to_the_slab_Å": {"Ta1–N(s)": [2.06], "Ta1–Ta(s)": [2.98, 3.39], "N6–Ta(s)": [2.34], "N33–Ta(s)": [2.29], "N38–Ta(s)": [2.31, 2.36]}, "own_bonds_Å": {"C2–H3": 1.14, "Ta1–N6": 2.25, "C2–N6": 1.47, "N6–C7": 1.47, "Ta1–N15": 2.06, "C11–N15": 1.46, "N15–C16": 1.46, "Ta1–N24": 2.0, "C20–N24": 1.46, "N24–C25": 1.46, "Ta1–N33": 2.19, "C29–N33": 1.48, "N33–C34": 1.48, "Ta1–N38": 2.33}, "bader_charge_e": -0.3, "bader_charges_e": {"Ta1": 2.46, "C2": 0.22, "N6": -1.16, "C7": 0.28, "C11": 0.34, "N15": -1.12, "C16": 0.33, "C20": 0.31, "N24": -1.14, "C25": 0.33, "C29": 0.28, "N33": -1.17, "C34": 0.3, "N38": -1.33}, "work_function_eV": {"clean": 4.27, "with_it": 3.19}, "d_band_centre_of_the_bonded_atoms_when_clean_eV": 0.94, "largest_move_of_a_slab_atom_Å": 0.18, "wavenumbers_cm-1": "50 57 67 76 92 98 106 114 124 135 164 178 196 204 206 215 221 228 230 243 254 262 264 276 278 286 304 309 322 332 337 349 360 368 388 410 421 435 465 517 524 542 560 761 799 886 909 931 946 1007 1025 1027 1028 1038 1052 1058 1065 1088 1090 1101 1106 1110 1114 1118 1119 1197 1205 1216 1226 1328 1373 1377 1379 1384 1392 1402 1405 1408 1411 1416 1417 1422 1429 1431 1434 1437 1445 1447 1453 1460 1461 1471 1486 1487 2446 2793 2863 2865 2865 2873 2886 2890 2891 2900 2907 2908 2915 2929 2935 2938 2972 2973 3003 3007 3013 3020 3038 3041 3255 3403", "poses_and_their_eV_above_it_on_the_structures_mesh": [["Ta to 1 N and 2 Ta; N to 1 Ta (×2); N to 2 Ta", 0.0], ["Ta to 1 N and 2 Ta; N to 1 Ta (×2); C to 1 Ta; H to 1 Ta; N to 2 Ta", 0.04], ["Ta to 1 N and 4 Ta; N to 1 Ta (×3)", 0.05]], "structure_Å": "Ta1 0.00 0.00 2.06; C2 1.53 2.60 1.78; H3 2.30 3.26 1.26; H4 1.61 2.84 2.86; H5 0.51 2.86 1.46; N6 1.82 1.19 1.49; C7 3.14 0.84 2.02; H8 3.37 -0.22 1.87; H9 3.93 1.48 1.56; H10 3.22 1.04 3.11; C11 1.59 -2.05 3.94; H12 2.69 -2.03 3.83; H13 1.19 -2.81 3.26; H14 1.37 -2.39 4.97; N15 1.00 -0.74 3.70; C16 1.44 0.16 4.77; H17 2.54 0.15 4.88; H18 1.12 1.19 4.59; H19 1.03 -0.17 5.75; C20 -1.82 2.41 2.64; H21 -2.93 2.30 2.70; H22 -1.57 2.60 1.60; H23 -1.55 3.29 3.25; N24 -1.15 1.22 3.15; C25 -1.61 0.94 4.51; H26 -1.32 1.77 5.19; H27 -1.19 0.00 4.89; H28 -2.71 0.87 4.54; C29 -2.89 -1.09 2.12; H30 -3.08 -0.08 1.75; H31 -3.03 -1.12 3.21; H32 -3.64 -1.78 1.68; N33 -1.53 -1.54 1.76; C34 -1.41 -2.89 2.35; H35 -0.49 -3.41 2.05; H36 -1.42 -2.83 3.46; H37 -2.25 -3.53 2.02; N38 0.97 -1.73 0.83; H39 1.93 -1.35 0.91; H40 1.00 -2.62 1.32; Ta(s) 1.53 0.95 -0.82; Ta(s) -0.92 -1.34 -0.44; N(s) -0.37 0.65 0.14; Ta(s) 1.93 -2.32 -1.25"}, "doubts": ["Some of these results are doubtful; see the notes after them."], "notes_on_the_results": {"doubts": ["In DFT 1 of its 4 starts didn't stay whole, and the lowest of those became Ta(N(CH3)2)3(NH2)* + N(CH3)2*, so this minimum may be a high and short-lived one, whose energy is no guide to how strongly the face binds it."]}, "run_times": ["a search for a fragment's poses with the learned potential PET-MAD (208 atoms): 4,496 s on 16 vCPUs (Intel Xeon).", "relaxations with a learned potential, and not DFT (208 atoms): 58 s on one shared H100.", "rev-vdW-DF2 relaxation of a slab, 5 runs (168 to 208 atoms): 202 to 5,860 s each on 16 vCPUs (AMD EPYC, Intel Xeon).", "a run of the DFT code that needed more memory, 3 runs (168 to 208 atoms): 312 to 1,127 s each on 16 vCPUs (AMD EPYC, Intel Xeon).", "rev-vdW-DF2 single point on a slab, with a search for lower electronic states, 3 runs (168 to 208 atoms): 629 to 900 s each on 32 vCPUs (AMD EPYC).", "r²SCAN+rVV10 single point on a slab, with a search for lower electronic states, 2 runs (168 to 208 atoms): 594 to 1,000 s each on 16 vCPUs (AMD EPYC, Intel Xeon).", "optB88-vdW single point on a slab, with a search for lower electronic states, 2 runs (168 to 208 atoms): 441 to 496 s each on 16 vCPUs (Intel Xeon).", "RPBE single point on a slab, with a search for lower electronic states, 2 runs (168 to 208 atoms): 186 to 431 s each on 16 vCPUs (AMD EPYC, Intel Xeon).", "rev-vdW-DF2 single point on a slab, with a search for lower electronic states (168 atoms): 192 s on 16 vCPUs (AMD EPYC).", "rev-vdW-DF2 force constants of an adsorbate by finite differences in the DFT code, 7 runs (208 atoms): 4,195 to 6,974 s each on 16 vCPUs (AMD EPYC, Intel Xeon)."]}